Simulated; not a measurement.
{"formula": "LaPt6B2", "space_group": "P6/mmm", "property": "Bader charges", "method": {"name": "r²SCAN, with Bader's analysis of the density", "program": "our DFT code", "known_error": "In our tests on over 100 crystals, our DFT code's and VASP's mean charges of an element differed by 0.01 e in the median, and by about 0.3 e at most, in perchlorates, where our DFT code's match a calculation with all the electrons."}, "notes": ["A Bader charge is not an oxidation state: in a salt it's usually smaller, and in an alloy it also counts how the atoms share the space.", "Our own script averages the atoms' charges, and gives any maximum of the density on a bond between two like atoms of a non-metal or metalloid to those atoms.", "Electrons between the atoms, as in an electride, count as an atom's unless the density has a maximum there.", "The values leave out spin–orbit coupling."], "values": {"mean_charges_e": {"La": 1.76, "Pt": -0.46, "B": 0.49}, "mean_basin_volumes_Å3": {"La": 19.8, "Pt": 20.1, "B": 5.9}}, "structure": {"cell": {"a": 5.634, "c": 5.527}, "sites": [["La", "1a", 0, 0, 0], ["Pt", "6i", 0.5, 0, 0.248], ["B", "2d", "1/3", "2/3", 0.5]], "relaxed_in": "r²SCAN", "starting_structure": "a calculated one from the Alexandria database"}, "ground_state": {"method": "r²SCAN", "program": "our DFT code", "energy_above_hull_meV_per_atom": 0, "magnetic_order": "none"}, "run_times": {"this_property": ["Our DFT code, r²SCAN single point with Bader charges (9 atoms, 9×9×9 k-mesh): 26 s on 4 vCPUs (AMD EPYC)."]}}